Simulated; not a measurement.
{"title": "Cl* + H* → HCl(g), at neighbouring atoms of two dimers in one row (Si–Cl and Si–H) on otherwise H-covered Si₀.₇₅Ge₀.₂₅(001)-2×1", "sort": "recombinative desorption", "process": "epitaxy on Si₀.₇₅Ge₀.₂₅ from the vapour, or its doping, pretreatment or contamination", "equation": "Cl* + H* → HCl(g)", "surface": "H-covered Si₀.₇₅Ge₀.₂₅(001)-2×1: rows of dimers, eight to a cell. Each dangling bond bears H, except at the reacting site. The site is neighbouring atoms of two dimers in one row (Si and Si), of which the first bears Cl and the second H. In the equation, * marks a group on the surface.", "series": [{"series": "recombinative desorption, as the crystal changes (reaction: Cl* + H* → HCl(g); face: (001)-2×1; cover of the other sites: H; site: neighbouring atoms of two dimers in one row)", "what_changes": "the crystal", "here": "Si₀.₇₅Ge₀.₂₅, at neighbouring atoms of two dimers in one row (Si–Cl and Si–H)"}, {"series": "recombinative desorption, as the strain changes (reaction: Cl* + H* → HCl(g); crystal: Si₀.₇₅Ge₀.₂₅; face: (001)-2×1; cover of the other sites: H; at neighbouring atoms of two dimers in one row (Si–Cl and Si–H))", "what_changes": "the strain", "here": "none"}, {"series": "recombinative desorption, as the reaction changes (crystal: Si₀.₇₅Ge₀.₂₅; face: (001)-2×1; cover of the other sites: H; site: neighbouring atoms of two dimers in one row)", "what_changes": "the reaction", "here": "Cl* + H* → HCl(g), at neighbouring atoms of two dimers in one row (Si–Cl and Si–H)"}, {"series": "recombinative desorption, as the site changes (reaction: Cl* + H* → HCl(g); crystal: Si₀.₇₅Ge₀.₂₅; face: (001)-2×1; cover of the other sites: H)", "what_changes": "the site", "here": "at neighbouring atoms of two dimers in one row (Si–Cl and Si–H)"}, {"series": "recombinative desorption, as the cover of the other sites changes (reaction: Cl* + H* → HCl(g); crystal: Si₀.₇₅Ge₀.₂₅; face: (001)-2×1; at neighbouring atoms of two dimers in one row (Si–Cl and Si–H))", "what_changes": "the cover of the other sites", "here": "H"}], "method": {"slab": "The slab has 7 atomic layers, and was built at the weighted mean of the r²SCAN+rVV10 lattice constants of Si and Ge. Its atoms are in one fixed random arrangement, apart from the site's, and other arrangements would give other values. Its lowest two layers are held, as is the underside's ending of H. The top's reconstruction and cover were chosen, and weren't tested against others. For this record DFT relaxed all but the 64 held atoms of the slab's 160 (Ge₂₈Si₈₄H₄₇Cl), in a periodic cell of 15.53 by 15.53 Å at 90° (2.41 nm²) that is 25 Å high.", "dft": "Plane-wave PAW DFT in our DFT code, with a cutoff of 510 eV (around which the plane waves fade out), the single k-point (0.25, 0.25), Gaussian smearing of 0.02 eV and a dipole correction. Each gas is one molecule in a box, at the same cutoff. Structures were converged on r²SCAN+rVV10's own forces, to 0.03 eV/Å unless a doubt says otherwise, by our optimiser, in which a learned potential only chooses the next point. Each energy is then a single point with a search for lower electronic states, magnetic ones included. The values in HSE06-D3(BJ), rev-vdW-DF2 and RPBE are such single points on r²SCAN+rVV10's structures, and not those methods' own minima or saddles. RPBE has no dispersion term, so can put a state that dispersion binds, as it does a large adsorbed molecule, far too high.", "search": "Paths were searched with the potential PET-MAD (PET-MAD-S 1.6, learned from r²SCAN without spin), with D3(BJ) added. From 1 choice of reacting atoms it relaxed 95 poses with the bonds half made, tried to climb from 1 of them to saddles, and drove the bonds from 26 other starts, and found 3 paths, repeats included. 2 of the lowest paths were then tried in DFT. The record gives one that runs downhill from the gas if there is one, and otherwise the lowest, preferring those without side reactions. Each saddle has a negative curvature in DFT, and was followed down on both sides. A lower path, or another reaction altogether, may exist.", "clusters": "A value “on a cluster” is the slab's in HSE06-D3(BJ), plus the named method's less HSE06-D3(BJ)'s on H15ClGe2Si7, which is cut from each structure around the reacting atoms, with H on its 12 cut bonds. A gas is its own cluster. Those runs are our DFT code's, all-electron and scalar-relativistic, with the functionals in x2c-TZVPPall with added diffuse functions, and with no counterpoise correction. CCSD(T) is on restricted Hartree–Fock orbitals, with a frozen core and frozen natural orbitals, in x2c-TZVPPall, and MP2 adds the step to x2c-QZVPPall with diffuse functions, without extrapolating. Whatever the cluster leaves out, such as most of a molecule's binding by dispersion, stays the hybrid's. As a test of the cut, the change from r²SCAN+rVV10 to HSE06-D3(BJ) in the barrier differs by 0.04 eV between cluster and slab, or 1% of that value.", "zero_point_terms": "They are harmonic, from the vibrations of 11 atoms at and around the reacting bonds, with all the others held. Each is for r²SCAN+rVV10's own states, and needn't suit a method whose value is between others."}, "known_errors": ["This sort of step missed our check against measurements. Against 6 measured barriers to the desorption of H₂ from Si, Ge and diamond, and of HCl and HBr from Ge, with zero-point terms added and the lowest of our mechanisms for each, r²SCAN+rVV10 was off by 0.33 eV on average (15% of their mean size), and too high in 4. On the same structures the error was 0.34 eV (15%) in HSE06-D3(BJ), 0.43 eV (19%) in rev-vdW-DF2, 0.49 eV (21%) in RPBE. Of 8 differences over 0.3 eV between those cases, r²SCAN+rVV10 had the right sign in 8, and was off by 0.63 eV (39%) on average. Most of the references rest on desorption peaks with an assumed prefactor, and are uncertain by about 15%. The largest misses, on diamond, are each for one mechanism. ", "In 94 random steps of this kind, a second search with two to four times the tries found a path more than 0.1 eV lower, or one with no barrier, in 6, where barriers averaged 1.0 eV. Six slower ones hadn't ended, and neither search can find a mechanism that wasn't among its routes.", "On our structures, mostly of non-metals, VASP's single points repeated 133 of r²SCAN+rVV10's barriers to 0.008 eV on average (1% of their mean size), and 159 reaction energies to 0.012 eV (1%). A finer k-mesh moved such values by under 0.01 eV on average (under 1%), and by 0.17 eV at most.", "Energies are electronic ones, extrapolated to no smearing, with no zero-point, thermal or entropy terms and no spin–orbit coupling. They hold for this slab and coverage, and the slab's size wasn't varied for this case."], "doubts": ["Some of these results are doubtful; see the notes after them."], "reacting_bonds": {"site_and_mechanism": "the two groups join and leave", "bonds_to_form": ["Cl160–H159"], "bonds_to_break": ["Si15–H159"], "bonds_free_to_break_or_stay": ["Si11–Cl160"]}, "outcome": "One saddle was found on the path.", "values": [{"quantity": "barrier", "definition": "The energy of the saddle less that of the surface before the step.", "eV": {"r²SCAN+rVV10": 3.21, "CCSD(T) on a cluster": 3.26, "HSE06-D3(BJ)": 3.15, "rev-vdW-DF2": 2.91, "RPBE": 2.9, "ωB97M-V on a cluster": 3.26}, "agreement": "The slab's 3 methods with dispersion span 0.30 eV, or 9% of r²SCAN+rVV10's value.", "zero_point_term_to_add_eV": {"r²SCAN+rVV10": -0.05}}, {"quantity": "reverse barrier", "definition": "The energy of the saddle less that of the path's end.", "eV": {"r²SCAN+rVV10": 0.05, "CCSD(T) on a cluster": 0.05, "HSE06-D3(BJ)": 0.04, "rev-vdW-DF2": 0.05, "RPBE": 0.02, "ωB97M-V on a cluster": 0.05}, "agreement": "The slab's 3 methods with dispersion span 0.01 eV.", "zero_point_term_to_add_eV": {"r²SCAN+rVV10": -0.02}}, {"quantity": "largest rise", "definition": "Each method's own largest rise from one state to a later one, between the reactants and the products, among the states that it calculated. In r²SCAN+rVV10 it's from the surface before the step to the saddle.", "eV": {"r²SCAN+rVV10": 3.21, "CCSD(T) on a cluster": 3.26, "HSE06-D3(BJ)": 3.18, "rev-vdW-DF2": 3.11, "RPBE": 2.9, "ωB97M-V on a cluster": 3.26}, "agreement": "The slab's 3 methods with dispersion span 0.10 eV, or 3% of r²SCAN+rVV10's value.", "zero_point_term_to_add_eV": {"r²SCAN+rVV10": -0.05}}, {"quantity": "reaction energy", "definition": "The energy of the products apart less that of the surface before the step. It's negative where the step releases energy. The surface after is the lowest of 3 relaxed forms.", "eV": {"r²SCAN+rVV10": 3.19, "CCSD(T) on a cluster": null, "HSE06-D3(BJ)": 3.18, "rev-vdW-DF2": 3.11, "RPBE": 2.77, "ωB97M-V on a cluster": null}, "agreement": "The slab's 3 methods with dispersion agree on the sign, and span 0.08 eV, or 3% of r²SCAN+rVV10's value. RPBE, without dispersion, has the same sign as r²SCAN+rVV10.", "zero_point_term_to_add_eV": {"r²SCAN+rVV10": -0.08}}, {"quantity": "reaction energy before anything leaves", "definition": "The energy of the path's end less that of the surface before the step.", "eV": {"r²SCAN+rVV10": 3.16, "CCSD(T) on a cluster": 3.21, "HSE06-D3(BJ)": 3.1, "rev-vdW-DF2": 2.86, "RPBE": 2.87, "ωB97M-V on a cluster": 3.21}, "agreement": "The slab's 3 methods with dispersion agree on the sign, and span 0.30 eV, or 9% of r²SCAN+rVV10's value. RPBE, without dispersion, has the same sign as r²SCAN+rVV10.", "zero_point_term_to_add_eV": {"r²SCAN+rVV10": -0.04}}, {"quantity": "desorption energy of what leaves", "definition": "The energy of the products apart less that of the path's end. It includes the surface's relaxation afterwards, and no barrier to it was searched for.", "eV": {"r²SCAN+rVV10": 0.02, "CCSD(T) on a cluster": null, "HSE06-D3(BJ)": 0.08, "rev-vdW-DF2": 0.25, "RPBE": -0.1, "ωB97M-V on a cluster": null}, "agreement": "The slab's 3 methods with dispersion agree on the sign, and span 0.23 eV.", "zero_point_term_to_add_eV": {"r²SCAN+rVV10": -0.04}}], "rate_constants": {"about": "log₁₀ of rates in s⁻¹ over one saddle at one site, by harmonic transition-state theory. Each takes its method's energies, and r²SCAN+rVV10's quantum vibrations of the atoms that the zero-point terms cover, with those under 50 cm⁻¹ raised to that. The spread is that of the methods with dispersion. It isn't the whole error, since tunnelling, other paths, anharmonic motion and the other atoms' entropy are left out. None is given where a barrier is too low for the theory, or from a molecule that the method binds by under 3kT. They haven't been checked against measurements, and aren't rates of growth or etching.", "tables": [{"of": "From the surface before the step over the saddle.", "rates": [{"celsius": 400, "log10_per_second": {"r²SCAN+rVV10": -9.4, "CCSD(T) on a cluster": -9.7, "HSE06-D3(BJ)": -8.9, "rev-vdW-DF2": -7.1, "RPBE": -7.0, "ωB97M-V on a cluster": -9.7}, "spread_in_decades": 2.6}, {"celsius": 600, "log10_per_second": {"r²SCAN+rVV10": -3.8, "CCSD(T) on a cluster": -4.1, "HSE06-D3(BJ)": -3.4, "rev-vdW-DF2": -2.1, "RPBE": -2.0, "ωB97M-V on a cluster": -4.1}, "spread_in_decades": 2.0}, {"celsius": 800, "log10_per_second": {"r²SCAN+rVV10": -0.3, "CCSD(T) on a cluster": -0.6, "HSE06-D3(BJ)": 0.0, "rev-vdW-DF2": 1.1, "RPBE": 1.1, "ωB97M-V on a cluster": -0.6}, "spread_in_decades": 1.7}, {"celsius": 1000, "log10_per_second": {"r²SCAN+rVV10": 2.0, "CCSD(T) on a cluster": 1.8, "HSE06-D3(BJ)": 2.3, "rev-vdW-DF2": 3.2, "RPBE": 3.3, "ωB97M-V on a cluster": 1.9}, "spread_in_decades": 1.4}]}]}, "notes": ["CCSD(T) on a cluster gave no energy for the surface after the step. A closed shell or a doublet on the cluster can't stand for the slab's spin.", "HSE06-D3(BJ)'s values, and those on a cluster that build on them, are less sure, since the program warned of the saddle (dispersion reference change).", "ωB97M-V on a cluster gave no energy for the surface after the step. A closed shell or a doublet on the cluster can't stand for the slab's spin."], "states": {"about": "All of these are r²SCAN+rVV10's, unless a key names another method. An atom's number is its place in the cell, and a bonded neighbour is any atom within about 1.3 times the sum of the covalent radii, which at a saddle can be a mere contact. Energies count from the surface before the step, with any arriving gas far away. An imaginary wavenumber is from DFT's curvature along a direction that the optimiser's model gave, so its size is a lower limit. Stiff vibrations are the harmonic ones above 1300 cm⁻¹, of the atoms around the reacting bonds alone. Bader's charges are left out where their basins were doubtful, and on a slab with covalent bonds between like atoms, where their signs can mislead. Löwdin's are on another scale, and are too positive by the electrons that their orbitals miss, as their mean shows. Atoms' moments are Hirshfeld's. A slab's gap and edges are those of the whole thin slab at its k-points, surface states and underside included, so they aren't the material's own. Those points omit Γ, so they can overstate even the slab's gap, and serve only to compare states. Where a molecule has no bound empty level, its LUMO is a state of its box. The dipole is the whole cell's, and is positive where its positive end is on top.", "in_order": [{"state": "the surface before the step", "is": "a minimum", "energy_eV": 0.0, "lengths_Å": {"Cl160–H159": 3.85, "Si15–H159": 1.49, "Si11–Cl160": 2.08}, "stiff_vibrations_per_cm": [2069, 2159, 2166], "bonded_neighbours_Å": {"Si11": "Cl160 2.08, Si27 2.35, Ge23 2.39, Ge12 2.45", "Si15": "H159 1.49, Si27 2.35, Si31 2.36, Si16 2.41", "H159": "Si15 1.49", "Cl160": "Si11 2.08"}, "loewdin_charges_e": {"Si11": 0.41, "Si15": 0.15, "H159": -0.04, "Cl160": -0.24, "mean of all atoms": 0.04}, "gap_eV": {"r²SCAN+rVV10": 1.92, "HSE06-D3(BJ)": 2.35}, "band_edges_from_the_vacuum_eV": {"r²SCAN+rVV10": {"highest_filled": -5.37, "lowest_empty": -3.45}, "HSE06-D3(BJ)": {"highest_filled": -5.61, "lowest_empty": -3.25}}, "dipole_e_Å": 0.08}, {"state": "the path's start", "is": "a minimum", "energy_eV": 0.0, "lengths_Å": {"Cl160–H159": 3.85, "Si15–H159": 1.49, "Si11–Cl160": 2.08}}, {"state": "the saddle", "is": "a saddle", "energy_eV": 3.21, "lengths_Å": {"Cl160–H159": 1.29, "Si15–H159": 4.96, "Si11–Cl160": 2.74}, "angles_deg": {"Si15–H159–Cl160": 52, "Si11–Cl160–H159": 91}, "imaginary_wavenumber_per_cm": 124, "stiff_vibrations_per_cm": [2024, 2137, 2901], "bonded_neighbours_Å": {"Si11": "Si27 2.31, Ge23 2.36, Ge12 2.44", "Si15": "Si27 2.37, Si31 2.39, Si16 2.44", "H159": "Cl160 1.29", "Cl160": "H159 1.29"}, "loewdin_charges_e": {"Si11": 0.27, "Si15": -0.21, "H159": 0.29, "Cl160": -0.03, "mean of all atoms": 0.04}, "gap_eV": {"r²SCAN+rVV10": 0.99, "HSE06-D3(BJ)": 1.35}, "dipole_e_Å": 0.41}, {"state": "the path's end", "is": "a minimum", "energy_eV": 3.16, "lengths_Å": {"Cl160–H159": 1.29, "Si15–H159": 5.73, "Si11–Cl160": 2.68}, "stiff_vibrations_per_cm": [2066, 2140, 2775], "bonded_neighbours_Å": {"Si11": "Si27 2.31, Ge23 2.37, Ge12 2.44, Cl160 2.68", "Si15": "Si27 2.37, Si31 2.40, Si16 2.44", "H159": "Cl160 1.29", "Cl160": "H159 1.29, Si11 2.68"}, "loewdin_charges_e": {"Si11": 0.28, "Si15": -0.21, "H159": 0.28, "Cl160": -0.02, "mean of all atoms": 0.04}, "gap_eV": {"r²SCAN+rVV10": 1.03, "HSE06-D3(BJ)": 1.4}, "dipole_e_Å": 0.32}, {"state": "the surface after the step", "is": "a minimum", "stiff_vibrations_per_cm": [2063, 2159], "bonded_neighbours_Å": {"Si11": "Si27 2.34, Ge23 2.38, Ge12 2.45", "Si15": "Si27 2.34, Si31 2.34, Si16 2.40"}, "loewdin_charges_e": {"Si11": 0.07, "Si15": 0.02, "mean of all atoms": 0.04}, "moments_muB": {"cell": 0.0, "Si15": 0.58, "Si11": -0.58}, "gap_eV": {"r²SCAN+rVV10": 1.25, "HSE06-D3(BJ)": 1.55}, "band_edges_from_the_vacuum_eV": {"r²SCAN+rVV10": {"highest_filled": -5.11, "lowest_empty": -3.86}, "HSE06-D3(BJ)": {"highest_filled": -5.28, "lowest_empty": -3.72}}, "dipole_e_Å": 0.19}, {"state": "the leaving gas", "is": "a molecule of HCl", "lengths_Å": {"Cl160–H159": 1.28}, "stiff_vibrations_per_cm": [2975], "bonded_neighbours_Å": {"H159": "Cl160 1.28", "Cl160": "H159 1.28"}, "loewdin_charges_e": {"H159": 0.28, "Cl160": -0.19, "mean of all atoms": 0.05}, "homo_lumo_gap_eV": {"r²SCAN+rVV10": 7.77, "HSE06-D3(BJ)": 8.29}}]}, "structures": {"about": "Positions in Å of the reacting groups and the atoms that hold them, with the vacuum along +z. The slab is periodic in its plane, so two bonded atoms may be printed a cell apart. The minima and saddles are r²SCAN+rVV10's.", "the path's start": "Si11 8.51 7.82 15.08; Ge12 10.96 7.78 15.11; Si15 8.51 11.65 15.07; Si16 10.92 11.64 15.07; Ge23 7.88 5.85 13.90; Si27 7.91 9.73 13.86; Si31 7.90 13.57 13.84; H159 7.98 11.66 16.46; Cl160 7.75 7.86 17.02", "the saddle": "Si11 8.59 7.88 14.72; Ge12 11.00 7.79 15.04; Si15 8.38 11.69 15.41; Si16 10.81 11.66 15.11; Ge23 7.85 5.81 13.86; Si27 7.89 9.92 13.90; Si31 7.92 13.48 13.89; H159 9.00 7.33 17.69; Cl160 7.89 7.91 17.37", "the path's end": "Si11 8.59 7.88 14.73; Ge12 11.00 7.79 15.06; Si15 8.39 11.69 15.42; Si16 10.81 11.66 15.11; Ge23 7.86 5.82 13.81; Si27 7.89 9.92 13.91; Si31 7.92 13.48 13.90; H159 7.68 6.24 17.04; Cl160 7.64 7.53 17.22"}, "notes_on_the_results": {"doubts": ["Another proposed path, which might be lower, came to nothing in DFT. The path has a hump, at which no saddle was found.", "At the saddle none of the step's own bonds is clearly forming or breaking: each is either well beyond a bond's length or little changed by the unstable mode, in which H159 moves most. So it's either a very loose saddle or that of another motion on the way, such as a group's turning. Values that rest on it are this path's, and a better path may lie lower."]}, "run_times": ["relaxations with the learned potential PET-MAD and D3(BJ) (160 atoms): 28 s on 8 vCPUs (AMD EPYC).", "search for the step's paths with the learned potential PET-MAD and D3(BJ) (160 atoms): 5,904 s on 16 vCPUs (AMD EPYC).", "r²SCAN+rVV10 relaxation in our DFT code, with the learned potential PET-MAD choosing the steps, 6 runs (158 to 160 atoms): 86 to 511 s each on 16 vCPUs (AMD EPYC).", "r²SCAN+rVV10 single point in our DFT code, with a search for lower electronic states, 10 runs (158 to 160 atoms): 148 to 647 s each on 16 vCPUs (AMD EPYC).", "r²SCAN+rVV10 search for saddles and their ends in our DFT code, with the learned potential PET-MAD choosing the steps (160 atoms): 15,703 s on 16 vCPUs (AMD EPYC).", "r²SCAN+rVV10 relaxation of a molecule in our DFT code, with the learned potential PET-MAD choosing the steps (2 atoms): 13 s on 8 vCPUs (AMD EPYC).", "r²SCAN+rVV10 single point of a molecule in our DFT code, with a search for lower electronic states (2 atoms): 13 s on 8 vCPUs (AMD EPYC).", "rev-vdW-DF2 single point of a molecule in our DFT code, with a search for lower electronic states (2 atoms): 10 s on 8 vCPUs (AMD EPYC).", "RPBE single point of a molecule in our DFT code, with a search for lower electronic states (2 atoms): 8 s on 8 vCPUs (AMD EPYC).", "HSE06-D3(BJ) single point of a molecule in our DFT code, with a search for lower electronic states (2 atoms): 13 s on 8 vCPUs (AMD EPYC).", "rev-vdW-DF2 single point in our DFT code, with a search for lower electronic states (160 atoms): 131 s on 16 vCPUs (AMD EPYC).", "RPBE single point in our DFT code, with a search for lower electronic states (160 atoms): 109 s on 16 vCPUs (AMD EPYC).", "HSE06-D3(BJ) single point in our DFT code, with a search for lower electronic states (160 atoms): 23 s on one H200.", "rev-vdW-DF2 single points on 3 structures in our DFT code, with a search for lower electronic states (160 atoms): 370 s on 16 vCPUs (AMD EPYC).", "RPBE single points on 3 structures in our DFT code, with a search for lower electronic states (160 atoms): 231 s on 16 vCPUs (AMD EPYC).", "HSE06-D3(BJ) single points on 3 structures in our DFT code, with a search for lower electronic states (160 atoms): 66 s on one H200.", "r²SCAN+rVV10 force constants by finite differences in our DFT code, 4 runs (158 to 160 atoms): 850 to 3,088 s each on 16 vCPUs (AMD EPYC).", "r²SCAN+rVV10 force constants by finite differences in our DFT code (2 atoms): 21 s on 8 vCPUs (AMD EPYC).", "single points of a molecule or a capped cluster in HSE06-D3(BJ), ωB97M-V, r²SCAN+rVV10, in a triple-zeta basis, in our DFT code, 4 runs (2 to 25 atoms): 7 to 65 s each on 8 vCPUs (AMD EPYC, Intel Xeon).", "CCSD(T) of a molecule or a capped cluster in a triple-zeta basis, with MP2 in a quadruple-zeta one, in our DFT code, 3 runs (25 atoms): 165 to 217 s each on 32 vCPUs (AMD EPYC, Intel Xeon).", "CCSD(T) of a molecule or a capped cluster in a triple-zeta basis, with MP2 in a quadruple-zeta one, in our DFT code (2 atoms): 4 s on 8 vCPUs (AMD EPYC)."]}